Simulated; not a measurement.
{"formula": "Y4Ta2In3C3", "space_group": "C2/c", "property": "electric field gradients and quadrupole couplings", "method": {"name": "r²SCAN", "program": "dft", "known_error": "In our tests on 74 crystals, 83 quadrupole couplings of various elements lay typically 10% from the measured ones, and within 25% four times in five, though small ones can be far off."}, "notes": ["The gradients are for atoms at rest. Vzz is the tensor's principal value of largest size. A coupling is the size of eQVzz/h, for the isotope's tabulated quadrupole moment Q (Stone, IAEA, INDC(NDS)-0833, 2021). A site's number counts its element's sites in the structure's order.", "Spin–orbit coupling is left out, which can move the gradients at and beside Ta and In. In our tests it moved some heavy elements' by next to nothing, and Bi's in Bi₂Se₃ by over half."], "values": {"sites": {"Y1": {"Vzz_1e21_V_per_m2": 3.4, "asymmetry": 0.76}, "Y2": {"Vzz_1e21_V_per_m2": 3.1, "asymmetry": 0.7}, "Ta": {"Vzz_1e21_V_per_m2": 19.1, "asymmetry": 0.22, "isotope": "181Ta", "quadrupole_coupling_size_MHz": 1467, "highest_NQR_line_MHz": 313}, "In1": {"Vzz_1e21_V_per_m2": -23.4, "asymmetry": 0.67, "Vzz_axis": "at 89° to its shortest bond (to In)", "isotope": "115In", "quadrupole_coupling_size_MHz": 437, "highest_NQR_line_MHz": 70.1}, "In2": {"Vzz_1e21_V_per_m2": -22.7, "asymmetry": 0.66, "Vzz_axis": "at 89° to its shortest bond (to In)", "isotope": "115In", "quadrupole_coupling_size_MHz": 424, "highest_NQR_line_MHz": 68.1}, "C1": {"Vzz_1e21_V_per_m2": -1.08, "asymmetry": 0.18}, "C2": {"Vzz_1e21_V_per_m2": 0.99, "asymmetry": 0.14}}}, "structure": {"cell": {"a": 10.4, "b": 6.044, "c": 15.446, "beta": 103.74}, "sites": [["Y", "8f", 0.1162, 0.0716, 0.0936], ["Y", "8f", 0.2112, 0.0908, 0.4064], ["Ta", "8f", 0.0651, 0.4109, 0.9303], ["In", "4e", 0, 0.8625, 0.25], ["In", "8f", 0.1397, 0.4432, 0.2461], ["C", "4c", 0.25, 0.25, 0], ["C", "8f", 0.0726, 0.282, 0.4999]], "relaxed_in": "r²SCAN", "starting_structure": "a calculated one from the Open Quantum Materials Database"}, "ground_state": {"method": "r²SCAN", "program": "dft", "energy_above_hull_meV_per_atom": 76, "magnetic_order": "none"}, "notes_on_the_results": {"notes": ["By Löwdin's projections, In1's p orbital along the axis of Vzz holds 1.03 electrons, and the two across it 0.65 each on average; In2's p orbital along the axis of Vzz holds 1.03 electrons, and the two across it 0.65 each on average. These counts move charge from anions to cations, so they compare only between sites with like neighbours, and to about 0.03 electron. In our tests such counts followed large changes of a gradient, but not always those of about 10%.", "At Y1, Y2, Ta, C1 and C2, a coarser mesh of k-points may change the gradient by up to a quarter, or by 0.04 × 10²¹ V/m² where it is small."]}, "run_times": {"this_property": ["r²SCAN single point with electric field gradients, 2 runs (24 atoms): 28 s (192 k-points) and 46 s (432 k-points) on 16 vCPUs (Intel Xeon).", "r²SCAN single point (24 atoms, 192 k-points): 55 s on 16 vCPUs (Intel Xeon).", "Together these used 34 vCPU-minutes."]}}